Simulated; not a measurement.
{"formula": "Sr6YAl(BO3)6", "space_group": "R-3", "property": "vacancy", "of": {"defect": "B vacancy", "charge": 0}, "method": {"name": "r²SCAN supercell, relaxed in a fixed cell", "program": "dft", "known_error": "In 25 pure metals the vacancy's energy was 0.3 eV from the measured one on average and up to 1.1 eV off, and five vacancies other than O's in compounds with a gap were 0.2 to 1.1 eV too low; no alloy or metallic compound was checked, and of magnetic compounds only two oxides, whose O vacancies were 0.3 and 0.9 eV too high."}, "notes": ["It is in a supercell of 128 atoms that repeats every 12.2 Å.", "In the compound the chemical potential of B is at most its element's, and wherever it is lower, the vacancy costs less by as much.", "Only the neutral defect was calculated, though in a crystal with a gap a charged one may cost less.", "The remaining notes are on the crystal's structure and ground state.", "The gap in r²SCAN is typically 20 to 30% too narrow, by our tests."], "caution": "Some of these results are doubtful; see the notes after them.", "structure": {"cell": {"a": 12.164, "c": 9.089}, "sites": [["Sr", "18f", 0.042, 0.4725, 0.3045], ["Y", "3a", 0, 0, 0], ["Al", "3b", 0, 0, 0.5], ["B", "18f", 0.0573, 0.1901, 0.244], ["O", "18f", 0.0088, 0.2633, 0.195], ["O", "18f", 0.0312, 0.8701, 0.151], ["O", "18f", 0.0413, 0.1494, 0.3884]], "relaxed_in": "r²SCAN", "starting_structure": "a calculated one from the Materials Cloud three-dimensional crystals database, as copied in the data set Massive Atomic Diversity"}, "values": {"formation_energy_with_its_atom_put_in_its_element_eV": 9.09, "the_same_with_no_atom_moved_eV": 10.75, "element_as": "α-rhombohedral B (space group R-3m)", "change_of_net_moment_muB": 1.0}, "ground_state": {"method": "r²SCAN", "program": "dft", "energy_above_hull_meV_per_atom": 0, "magnetic_order": "none"}, "notes_on_the_results": {"notes": ["Relaxing moves the nearest atoms: 3 O by between 0.45 Å inwards and 0.60 Å outwards. That counts only the distance from the site, and the whole move is up to 1.01 Å. The distances that shorten by 0.4 Å or more, to under 3.6 Å, are 1 O–O from 2.39 to 1.34 Å, 1 O–Sr from 3.53 to 2.66 Å, 1 O–Sr from 4.00 to 3.18 Å, 1 O–Sr from 4.16 to 3.34 Å, 1 B–O from 3.57 to 3.03 Å, 1 O–O from 4.08 to 3.31 Å and 1 more, which may include new bonds.", "The crystal's gap in r²SCAN is 5.74 eV, and the vacancy leaves 5.0 electrons in it, about 0.4 eV above the valence band, and 1.0 empty states in it, about 1.6 eV above the valence band. Further filled levels lie up to about 0.3 eV above the valence band.", "Many real oxides, nitrides and halides trap a hole on one or two anions beside a cation's vacancy, and a functional without exact exchange tends to spread it. So such a vacancy's empty levels may lie much deeper in the gap, and nothing here shows that it is a shallow acceptor.", "A learned potential (PET-OMat) gave DFT its first guess. It also pushed the atoms around this vacancy to look for other minima, and the lowest that it reached in that way led DFT to the form that counts. Such a search can miss a still lower one. Six further starting structures for DFT had a new bond between two of the vacancy's anions, or one anion moved into the empty site. Those gave no clearly lower form. Also relaxed: the same site from its first guess, 0.18 eV higher (its largest move is O's 0.77 Å, its shortest new contact is O–O at 1.43 Å and its highest filled level lies about 0.7 eV above the valence band); the same site from a starting structure with bonded anions, 0.32 eV higher (its largest move is O's 0.66 Å, its shortest new contact is O–O at 1.48 Å and its highest filled level lies about 0.5 eV above the valence band)."]}, "run_times": {"this_property": ["The learned potential PET-OMat, relaxations of a supercell with a vacancy (127 atoms, 1 defect position): 3.0 min on 16 vCPUs (AMD EPYC).", "r²SCAN relaxation in a fixed cell, 19 runs (4 k-points): from 50 s (127 atoms, 10 steps) to 3.8 min (127 atoms, 12 steps) on 16 vCPUs, summing to 39 min.", "r²SCAN single point, 19 runs: from 9 s (32 atoms, 4×4×4 k-mesh) to 2.8 min (127 atoms, 16 k-points, spin-polarised) on 16 vCPUs, summing to 23 min.", "r²SCAN single point (32 atoms, 16 k-points): 12 s on 4 vCPUs (Intel Xeon).", "Together these used 17 vCPU-hours.", "Its runs, timed or not, include those on the perfect crystal, but not any shared ones behind its element's energy."]}}